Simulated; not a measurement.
{"formula": "LaMgPt2Si2", "space_group": "P-3m1", "property": "plasma frequency and Fermi velocity", "method": {"name": "r²SCAN", "program": "The DFT code and BoltzTraP2 26.3.1", "known_error": "In our tests on 28 metals, its plasma frequencies missed the measured ones by 13% in the median and were mostly too high, most of all in the magnets Fe and FeSn, at 1.7 and 2.6 times the measured."}, "notes": ["BoltzTraP2 interpolated the bands from 214 irreducible k-points. The sums over the Fermi surface are at 300 K, without spin–orbit coupling. The plasma frequency is Drude's, unscreened. All electrons are taken to have one mean free path λ, which isn't calculated. Correlations that make electrons heavier are left out."], "structure": {"cell": {"a": 4.261, "c": 7.154}, "sites": [["La", "1a", 0, 0, 0], ["Mg", "1b", 0, 0, 0.5], ["Pt", "2d", "1/3", "2/3", 0.3127], ["Si", "2d", "1/3", "2/3", 0.6976]], "relaxed_in": "r²SCAN", "starting_structure": "a calculated one from the Alexandria database"}, "values": {"plasma_frequency_eV": 5.15, "rms_fermi_velocity_1e5_m_per_s": 6.5, "resistivity_times_mean_free_path_1e-16_ohm_m2": 12.7, "lowest_plasma_frequency_eV": 3.36, "highest_plasma_frequency_eV": 5.85, "resistivity_times_mean_free_path_along_best_axis_1e-16_ohm_m2": 10.4, "resistivity_times_mean_free_path_along_worst_axis_1e-16_ohm_m2": 23.0}, "ground_state": {"method": "r²SCAN", "program": "dft", "energy_above_hull_meV_per_atom": 27, "magnetic_order": "none"}, "notes_on_the_results": {"notes": ["The plasma frequency is 5.85 eV in the ab plane and 3.36 along c, with a root mean square of 5.15. On their own k-mesh, these sums have 0.45 states per eV and atom at the Fermi level.", "The resistivity times λ is 10.4 × 10⁻¹⁶ Ω m² in the ab plane and 23.0 along c, with a harmonic mean of 12.7."]}, "run_times": {"this_property": ["r²SCAN single point with band energies, 2 runs (6 atoms, 450 k-points): 12 s (bands at 94 k-points) and 16 s (bands at 214 k-points) on 4 vCPUs (AMD EPYC).", "r²SCAN single point with band energies (6 atoms, 450 k-points, bands at 320 k-points): 11 s on 16 vCPUs (AMD EPYC).", "BoltzTraP2, band interpolation and Boltzmann transport, 2 runs (6 atoms, 5 bands): 8 s (94 irreducible k-points) and 9 s (214 irreducible k-points) on 4 vCPUs (AMD EPYC).", "Together these used 5.9 vCPU-minutes."]}}